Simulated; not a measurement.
{"formula": "BaFe4Ti2O11", "space_group": "C2/c", "property": "effective masses", "method": {"name": "r²SCAN+U without spin–orbit coupling or phonons, as the bare bands' conductivity masses, averaged over each edge's carriers at 300 K", "program": "The DFT code and BoltzTraP2 26.3.1"}, "notes": ["A carrier's mass is the harmonic mean over directions.", "The distance to the next band is the least at one k-point, among the states within 0.1 eV of the edge.", "A density-of-states mass is that of one band with both spins which would hold as many carriers.", "The moments are held in their order, which a real crystal may have lost at 300 K. Another order, even of nearly the same energy, can halve or double a heavy mass.", "Values are capped at 50 mₑ. A heavier mass is only rough, and the interpolation's noise can make it far too light.", "These masses can depend strongly on the U, and with the same U two codes differed by a quarter in one of our tests. Real carriers in such a crystal may hop as small polarons, which are left out.", "Coordinates of k are in the reciprocal axes of the conventional cell.", "The remaining notes are on the crystal's structure and ground state.", "In our tests on oxides, the gap in r²SCAN with a U missed measured ones by 0.5 eV on average, and was about as often too wide as too narrow.", "r²SCAN+U can choose the wrong magnetic order, or give one to a crystal that really has none."], "caution": "Some of these results are doubtful; see the notes after them.", "values": {"electron_mass_mₑ": 3.3, "electron_masses_by_direction_mₑ": {"along b": 2.3, "at 17° from [101]": 3.5, "at 25° from [10−1]": 5.1}, "electron_density_of_states_mass_mₑ": 3.0, "effective_density_of_conduction_states_at_300_K_per_cm3": 1.3e+20, "conduction_bottom_at": "Γ", "distance_to_the_next_conduction_band_of_its_spin_eV": 0.0, "distance_to_the_conduction_bottom_of_the_other_spin_eV": 0.02, "hole_mass_mₑ": 3.0, "hole_masses_by_direction_mₑ": {"along b": 1.5, "along a": 3.2, "along c": "over 50"}, "hole_density_of_states_mass_mₑ": 3.9, "effective_density_of_valence_states_at_300_K_per_cm3": 1.9e+20, "valence_top_at": "zone-boundary point k = (0.5, 0.5, −0.5)", "distance_to_the_next_valence_band_of_its_spin_eV": 0.02, "distance_to_the_valence_top_of_the_other_spin_eV": 0.28}, "structure": {"cell": {"a": 5.91, "b": 10.23, "c": 13.242, "beta": 90.33}, "sites": [["Ba", "4e", 0, 0.8341, 0.25], ["Fe", "4a", 0, 0, 0], ["Fe", "4c", 0.25, 0.25, 0], ["Fe", "8f", 0.0055, 0.4987, 0.1401], ["Ti", "4d", 0.25, 0.25, 0.5], ["Ti", "4e", 0, 0.1674, 0.25], ["O", "4e", 0, 0.3467, 0.25], ["O", "8f", 0.0081, 0.1698, 0.4117], ["O", "8f", 0.0064, 0.3257, 0.5798], ["O", "8f", 0.2332, 0.4221, 0.7513], ["O", "8f", 0.241, 0.086, 0.9205], ["O", "8f", 0.2422, 0.0897, 0.5795]], "relaxed_in": "r²SCAN+U (U = 2.5 eV on Fe and 1.4 eV on Ti)", "starting_structure": "a calculated one from the Materials Project"}, "ground_state": {"method": "r²SCAN+U", "program": "dft", "energy_above_hull_meV_per_atom": 34, "magnetic_order": "ferrimagnetic"}, "notes_on_the_results": {"notes": ["Holes, whose edge lies at the zone-boundary point k = (0.5, 0.5, −0.5): 1.46 mₑ along b, 3.21 along a and 130 along c, with a harmonic mean of 2.98. Their density-of-states mass, that of one band with both spins which would hold as many carriers as all their valleys do, is 3.90 mₑ. At the edge's own wavevector, the next band of its spin lies 0.24 eV lower. Among the states within 0.1 eV of the edge, that vertical distance falls to about 0.02 eV. The other spin's edge lies about 0.28 eV lower.", "The remaining notes are on the crystal's structure and ground state.", "Its opposed Fe moments are equal, as in an antiferromagnet, and it counts as ferrimagnetic only because no symmetry relates their sites."], "on_the_method": {"known_error": "We have no test on magnets or on bands as narrow as its electrons', whose masses depend strongly on the functional and the U, and whose real carriers often hop as small polarons."}}, "run_times": {"this_property": ["r²SCAN+U single point with band energies, 8 runs (36 atoms, 120 k-points, spin-polarised): from 35 s (bands at 26 k-points) to 4.5 min (bands at 288 k-points) on 16 vCPUs, summing to 17 min.", "BoltzTraP2, band interpolation and Boltzmann transport (36 atoms, 23 bands, 572 irreducible k-points): 32 s on 4 vCPUs (AMD EPYC).", "Together these used 4.6 vCPU-hours."]}}